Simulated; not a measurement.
{"formula": "BaAl2", "space_group": "Imma", "property": "electric field gradients and quadrupole couplings", "method": {"name": "r²SCAN", "program": "dft", "known_error": "In our tests on 74 crystals, 83 quadrupole couplings of various elements lay typically 10% from the measured ones, and within 25% four times in five, though small ones can be far off."}, "notes": ["The gradients are for atoms at rest. Vzz is the tensor's principal value of largest size. A coupling is the size of eQVzz/h, for the isotope's tabulated quadrupole moment Q (Stone, IAEA, INDC(NDS)-0833, 2021)."], "caution": "Some of these results are doubtful; see the notes after them.", "values": {"sites": {"Ba": {"Vzz_1e21_V_per_m2": 10.3, "asymmetry": 0.65, "isotope": "137Ba", "quadrupole_coupling_size_MHz": 58.7, "highest_NQR_line_MHz": 31.4}, "Al": {"Vzz_1e21_V_per_m2": -0.33, "asymmetry": 0.14, "Vzz_axis": "at 41° to its shortest bond (to Al)", "isotope": "27Al", "quadrupole_coupling_size_MHz": 1.18, "highest_NQR_line_MHz": 0.353}}}, "structure": {"cell": {"a": 4.961, "b": 8.424, "c": 7.815}, "sites": [["Ba", "4e", 0, 0.25, 0.0658], ["Al", "8h", 0, 0.0792, 0.6583]], "relaxed_in": "r²SCAN", "starting_structure": "a calculated one from the Alexandria database"}, "ground_state": {"method": "r²SCAN", "program": "dft", "energy_above_hull_meV_per_atom": 8, "magnetic_order": "none"}, "notes_on_the_results": {"notes": ["Among the atoms of Al, Vzz lies along 2 different directions.", "By Löwdin's projections, Al's p orbital along the axis of Vzz holds 0.74 electrons, and the two across it 0.71 each on average. These counts move charge from anions to cations, so they compare only between sites with like neighbours, and to about 0.03 electron. In our tests an imbalance of under 0.2 electron followed the gradient poorly.", "At Ba, a coarser mesh of k-points may change the gradient by up to a quarter, or by 0.04 × 10²¹ V/m² where it is small."]}, "run_times": {"this_property": ["r²SCAN single point with electric field gradients, 2 runs (6 atoms): 6 s (1,215 k-points) and 10 s (2,592 k-points) on 16 vCPUs (AMD EPYC).", "r²SCAN single point (6 atoms, 576 k-points): 8 s on 4 vCPUs (AMD EPYC).", "Together these used 4.8 vCPU-minutes."]}}